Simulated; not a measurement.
{"formula": "BaSrRh2Sn2", "space_group": "P4mm", "property": "Bader charges", "method": {"name": "r²SCAN, with Bader's analysis of the density", "program": "our DFT code", "known_error": "In our tests on over 100 crystals, our DFT code's and VASP's mean charges of an element differed by 0.01 e in the median, and by about 0.3 e at most, in perchlorates, where our DFT code's match a calculation with all the electrons."}, "notes": ["Sites are numbered by element in the order of the structure's list, and are given only where an element's atoms differ by 0.05 e or more.", "A Bader charge is not an oxidation state: in a salt it's usually smaller, and in an alloy it also counts how the atoms share the space.", "Our own script averages the atoms' charges, and gives any maximum of the density on a bond between two like atoms of a non-metal or metalloid to those atoms.", "Electrons between the atoms, as in an electride, count as an atom's unless the density has a maximum there.", "The values leave out spin–orbit coupling."], "caution": "The crystal's structure or ground state is in some doubt; see the notes after the results.", "structure": {"cell": {"a": 4.613, "c": 7.818}, "sites": [["Ba", "1a", 0, 0, 0], ["Sr", "1b", 0.5, 0.5, 0.3785], ["Rh", "2c", 0.5, 0, 0.6706], ["Sn", "1a", 0, 0, 0.4954], ["Sn", "1b", 0.5, 0.5, 0.8428]], "relaxed_in": "r²SCAN", "starting_structure": "a calculated one from the Open Quantum Materials Database"}, "values": {"mean_charges_e": {"Ba": 1.14, "Sr": 1.31, "Rh": -0.84, "Sn": -0.39}, "charges_of_unlike_sites_e": {"Sn1": -0.44, "Sn2": -0.33}, "mean_basin_volumes_Å3": {"Ba": 31.7, "Sr": 22.7, "Rh": 22.3, "Sn": 33.6}}, "ground_state": {"method": "r²SCAN", "program": "our DFT code", "energy_above_hull_meV_per_atom": 29, "magnetic_order": "ferromagnetic", "kind_of_order_is_decided_in_this_method": false}, "notes_on_the_results": {"notes": ["The remaining notes are on the crystal's structure and ground state.", "The magnetic order is undecided, since the lowest states are too close to rank with confidence. DFT often gives a metal weak moments that the real one lacks, so this one's may not be real."]}, "run_times": {"this_property": ["Our DFT code, r²SCAN single point with Bader charges (6 atoms, 512 k-points, spin-polarised): 87 s on 4 vCPUs (AMD EPYC)."]}}